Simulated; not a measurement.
{"series": "Loss of CO from M(CO)5(NMe3) as a neutral molecule, in the gas", "what_changes": "the central atom, M", "about": "These values are gathered from the members' own records, and the series may have further members that aren't given here. A pair of members is compared in the methods that have both. The methods disagree on it if two put it in opposite orders, each by more than any stated margin, and it's otherwise too close to tell if one is within that margin. Signs are counted likewise. A percentage is null where the mean size is within the margin. Agreement between methods doesn't show that they're right.", "quantities": [{"quantity": "the reaction's enthalpy at 298 K, in kJ/mol", "methods_and_checks": ["Single points, in Gaussian bases, on PBE0-D3(BJ) structures, with shared vibrational and spin–orbit terms. CCSD(T) is in a triple-zeta basis, with MP2's correction to quadruple zeta. A member may never have been made. The check that follows covers only the members that are marked as within it. On 25 measured binding enthalpies of neutral ligands (mostly CO on transition metals, and amines and ethers on group 13), ωB97M-V is off by a mean of 13 kJ/mol (12%), and misses the marks that were set beforehand."], "members": [{"member": "Cr(CO)5(NMe3)", "note": "It's within the check. The DFT code warned of Cr(CO)5(NMe3) in CCSD(T) (failed full ci check), so that method's value is less sure. The DFT code warned of Cr(CO)4(NMe3) in CCSD(T) (failed full ci check), so that method's value is less sure.", "ωB97M-V": 134.0, "PBE0-D3(BJ)": 152.9, "r²SCAN-D4": 159.7, "ωB97M(2)": 150.9, "CCSD(T)": 141.7}, {"member": "Mo(CO)5(NMe3)", "note": "It's within the check.", "ωB97M-V": 139.5, "PBE0-D3(BJ)": 154.8, "r²SCAN-D4": 158.4, "ωB97M(2)": 149.2, "CCSD(T)": 141.4}, {"member": "W(CO)5(NMe3)", "note": "It's within the check.", "ωB97M-V": 161.9, "PBE0-D3(BJ)": 179.1, "r²SCAN-D4": 183.7, "ωB97M(2)": 172.1, "CCSD(T)": 160.8}], "agreement": {"margin": 4.0, "all methods": {"on_each_member's_sign": {"agree": 3, "disagree": 0}, "on_each_pair's_order": {"agree": 2, "disagree": 0, "too_close_to_tell": 1}}, "PBE0-D3(BJ) against ωB97M-V": {"on_each_member's_sign": {"agree": 3, "disagree": 0}, "on_each_pair's_order": {"agree": 2, "disagree": 0, "too_close_to_tell": 1}, "mean_difference": 17.1, "mean_absolute_difference_as_percent_of_the_mean_size": 11.8, "mean_absolute_difference_in_changes_between_members_as_percent_of_their_mean_size": 12.9}, "r²SCAN-D4 against ωB97M-V": {"on_each_member's_sign": {"agree": 3, "disagree": 0}, "on_each_pair's_order": {"agree": 2, "disagree": 0, "too_close_to_tell": 1}, "mean_difference": 22.1, "mean_absolute_difference_as_percent_of_the_mean_size": 15.3, "mean_absolute_difference_in_changes_between_members_as_percent_of_their_mean_size": 24.4}, "ωB97M(2) against ωB97M-V": {"on_each_member's_sign": {"agree": 3, "disagree": 0}, "on_each_pair's_order": {"agree": 2, "disagree": 0, "too_close_to_tell": 1}, "mean_difference": 12.3, "mean_absolute_difference_as_percent_of_the_mean_size": 8.5, "mean_absolute_difference_in_changes_between_members_as_percent_of_their_mean_size": 25.8}, "CCSD(T) against ωB97M-V": {"on_each_member's_sign": {"agree": 3, "disagree": 0}, "on_each_pair's_order": {"agree": 2, "disagree": 0, "too_close_to_tell": 1}, "mean_difference": 2.83, "mean_absolute_difference_as_percent_of_the_mean_size": 2.5, "mean_absolute_difference_in_changes_between_members_as_percent_of_their_mean_size": 31.5}}}, {"quantity": "the length of the bond that breaks, in Å", "methods_and_checks": ["Relaxed in PBE0-D3(BJ), in the DFT code. On 33 measured gas-phase bond lengths, PBE0-D3(BJ) is off by a mean of 0.009 Å (0.5%), and passes the marks that were set beforehand."], "members": [{"member": "Cr(CO)5(NMe3)", "PBE0-D3(BJ)": 1.883}, {"member": "Mo(CO)5(NMe3)", "PBE0-D3(BJ)": 2.039}, {"member": "W(CO)5(NMe3)", "PBE0-D3(BJ)": 2.034}]}]}